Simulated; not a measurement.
{"formula": "SrCoAs2", "space_group": "Cmcm", "property": "relaxed structure and formation energy", "method": {"name": "r²SCAN", "program": "dft", "known_error": "On magnetic metals in our tests, it missed measured formation enthalpies by 0.08 eV per atom and volumes by 2% on average. Its competing phases and elements may have used any of our builds. Put on one zero, their energies agreed within 0.13 meV per atom in nine of ten, but about one magnetic run in fifty ended in another state."}, "notes": ["A learned potential took the relaxation's first steps, and DFT finished it. No distortion of lower symmetry was looked for, except any that an order of spins or orbitals brings, so the crystal may be unstable against one.", "The hull is built from a list of measured and predicted phases of these elements, in the same method. Most of those were relaxed by a learned potential and then loosely by DFT, which in a few left the potential's cell as it was.", "In our tests the cohesive energies of 22 transition metals missed by 0.4 eV per atom on average, and a compound carries its elements' errors in proportion.", "The states at the Fermi level are averaged over about 0.1 eV.", "A label such as As1 counts that element's sites, in the structure's order.", "Our list of phases has no other structure of this formula, so none was compared.", "r²SCAN puts the magnetic metals Cr, Fe and Co too low in energy beside many of their compounds, so one that has been made can seem unstable, most of all where that element is among its competing phases. In our tests, the formation energies of CoSb, Co₂P, Zr₂Co, HfCo₂, FeGe, FeSi and Cr₃Si lay about 0.1 to 0.2 eV per atom above measured ones, but those of Pt's alloys with Cr or Fe (CrPt₃, FePt, FePt₃ and Fe₃Pt) lay about as far below.", "r²SCAN can give a metal moments that are too large, or that the real one lacks, and can choose the wrong order."], "caution": "Some of these results are doubtful; see the notes after them.", "structure": {"cell": {"a": 4.39, "b": 16.407, "c": 4.417}, "sites": [["Sr", "4c", 0, 0.1047, 0.25], ["Co", "4c", 0, 0.3119, 0.25], ["As", "4c", 0, 0.452, 0.25], ["As", "4c", 0, 0.7494, 0.25]], "relaxed_in": "r²SCAN", "before_relaxation": {"source": "a calculated one from the Alexandria database", "space_group": "Cmcm", "cell": {"a": 4.377, "b": 16.567, "c": 4.433}, "sites": [["Sr", "4c", 0, 0.1051, 0.25], ["Co", "4c", 0, 0.3119, 0.25], ["As", "4c", 0, 0.4513, 0.25], ["As", "4c", 0, 0.7479, 0.25]]}}, "values": {"formation_energy_eV_per_atom": -0.685, "energy_above_hull_meV_per_atom": 68, "cohesive_energy_eV_per_atom": 3.75, "band_gap_eV": 0.0, "states_at_fermi_level_per_eV_per_atom": 0.4, "unenhanced_sommerfeld_coefficient_mJ_per_K2_per_mol_of_atoms": 0.95, "density_g_per_cm3": 6.19, "volume_Å3_per_atom": 19.88, "magnetic_order": "antiferromagnetic", "kind_of_order_is_decided_in_this_method": true, "net_moment_μB_per_formula_unit": 0.0, "dimensions_of_bonding": 3, "is_polar": false, "nearest_neighbours_Å": {"Co–As": 2.3, "Sr–As": 3.23}, "neighbours": {"Sr": "10 As at 3.23 to 3.33 Å", "Co": "5 As (1 at 2.30, 2 at 2.42 and 2 at 2.43 Å) [CoAs₅ square pyramid]", "As1": "1 Co at 2.30 Å, 2 As at 2.71 Å and 6 Sr (4 at 3.25 and 2 at 3.33 Å)", "As2": "4 Co (2 at 2.42 and 2 at 2.43 Å) and 4 Sr (2 at 3.23 and 2 at 3.26 Å)"}, "shortest_distances_of_other_pairs_Å": {"Sr–Co": 3.4, "Co–Co": 3.72}, "lowest_mixture_of_other_formulas": [{"formula": "SrCo2As2", "space_group": "I4/mmm", "share_of_atoms": 0.417, "formation_energy_eV_per_atom": -0.608, "structure_is_from": "the Materials Project"}, {"formula": "SrAs", "space_group": "P-62m", "share_of_atoms": 0.333, "formation_energy_eV_per_atom": -1.291, "structure_is_from": "the Materials Project"}, {"formula": "CoAs2", "space_group": "P2_1/c", "share_of_atoms": 0.25, "formation_energy_eV_per_atom": -0.277, "structure_is_from": "the Materials Project"}], "energy_above_that_mixture_meV_per_atom": 68}, "notes_on_the_results": {"notes": ["Through its 10 As, Sr shares faces with 6 Sr and 5 Co, edges with 8 Sr, and corners with 4 Sr and 6 Co. Through its 5 As, Co shares faces with 5 Sr, edges with 4 Co, and corners with 6 Sr and 4 Co (Co–As–Co 130 to 131°).", "The formation energy is relative to fcc Sr (ferromagnetic in r²SCAN, unlike the real metal; the moments lower that metal by about 8 meV per Sr atom), ferromagnetic fcc Co (lower in r²SCAN than its usual form) and black As (not its usual form).", "In its magnetic order, a distortion strains the crystal by up to 0.8% and shifts atoms by up to 0.04 Å, which is averaged out in the structure that is given."]}, "run_times": {"relaxation_and_ground_state": ["The learned potential PET-OMat, first guess at the structure, which DFT may not use (8 atoms): 12 s on 4 vCPUs (Intel Xeon).", "r²SCAN single point, 6 runs (8 atoms): from 15 s (72 k-points, spin-polarised) to 28 s (270 k-points, spin-polarised, light settings) on 4 vCPUs (AMD EPYC), summing to 2.2 min.", "r²SCAN single point, 10 runs (spin-polarised): from 9 s (16 atoms, 160 k-points, light settings) to 49 s (16 atoms, 288 k-points) on 16 vCPUs (AMD EPYC), summing to 3.6 min.", "r²SCAN relaxation, 2 runs (spin-polarised, 6 steps): 21 s (8 atoms, 280 k-points) and 41 s (16 atoms, 147 k-points) on 16 vCPUs (AMD EPYC).", "r²SCAN single point (8 atoms, 270 k-points, spin-polarised, light settings): 7.3 min on 4 vCPUs (AMD EPYC).", "r²SCAN single point with band energies (16 atoms, 288 k-points, bands at 370 k-points, spin-polarised): 2.3 min on 16 vCPUs (AMD EPYC).", "Together these used 2.5 vCPU-hours."]}}